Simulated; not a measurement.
{"formula": "Bi2Mo2O7(TeO3)2", "space_group": "P-1", "property": "spin–orbit splittings at the band edges", "method": {"name": "r²SCAN with spin–orbit coupling", "program": "dft", "known_error": "In our tests on 11 semiconductors with no atom heavier than tellurium, r²SCAN's split-off energies were typically 5% under the measured ones (in Carrier and Wei, arXiv:cond-mat/0403409), while its gaps are usually too narrow, and its spin splittings have had only one test against measurement (Sakano et al., arXiv:1205.3005)."}, "notes": ["The bands, and so the gap, were made self-consistent with spin–orbit coupling, with no atom moved.", "The crystal has an inversion, which with time reversal keeps every level twofold, so no band's spins are split.", "Coordinates of k are in the reciprocal axes of the conventional cell.", "The remaining notes are on the crystal's structure and ground state.", "With spin–orbit coupling a gap in r²SCAN is usually too narrow, so it needn't be nearer the real one than the gap without."], "caution": "The crystal's structure or ground state is in some doubt; see the notes after the results.", "structure": {"cell": {"a": 6.634, "b": 6.998, "c": 11.781, "alpha": 89.86, "beta": 97.8, "gamma": 94.67}, "sites": [["Bi", "2i", 0.1196, 0.4084, 0.3555], ["Bi", "2i", 0.2754, 0.865, 0.8815], ["Mo", "2i", 0.245, 0.887, 0.1836], ["Mo", "2i", 0.3883, 0.3594, 0.7057], ["Te", "2i", 0.2482, 0.3941, 0.0485], ["Te", "2i", 0.3481, 0.8076, 0.5651], ["O", "2i", 0.0167, 0.0946, 0.8492], ["O", "2i", 0.0736, 0.3248, 0.1587], ["O", "2i", 0.1284, 0.6529, 0.4884], ["O", "2i", 0.1497, 0.4416, 0.7222], ["O", "2i", 0.1981, 0.8382, 0.6865], ["O", "2i", 0.2163, 0.6653, 0.0471], ["O", "2i", 0.293, 0.6564, 0.2744], ["O", "2i", 0.3168, 0.0415, 0.3003], ["O", "2i", 0.3332, 0.2305, 0.5789], ["O", "2i", 0.3373, 0.04, 0.0675], ["O", "2i", 0.4215, 0.1741, 0.8123], ["O", "2i", 0.4922, 0.5845, 0.8607], ["O", "2i", 0.5055, 0.4029, 0.3752]], "relaxed_in": "r²SCAN", "starting_structure": "a guess, made by putting other elements into another crystal's structure, and relaxing or resizing it with learned potentials"}, "values": {"r²SCAN_gap_without_the_coupling_eV": 2.99, "r²SCAN_gap_with_the_coupling_eV": 2.82, "valence_top_at": "zone-boundary point k = (0, 0.5, 0)", "conduction_bottom_at": "near k = (0.23, 0.23, −0.45)", "valence_spin_splitting_meV": 0, "valence_spin_splitting_coefficient_α_eV_Å": 0, "conduction_spin_splitting_meV": 0, "conduction_spin_splitting_coefficient_α_eV_Å": 0}, "ground_state": {"method": "r²SCAN", "program": "dft", "energy_above_hull_meV_per_atom": 1, "magnetic_order": "none"}, "notes_on_the_results": {"notes": ["Without the coupling, neither edge is a threefold level that lies clear of the other bands, so no split-off energy is given.", "The remaining notes are on the crystal's structure and ground state.", "The ground state's band edges weren't searched for again with spin–orbit coupling, so its gap with that may be too wide.", "Without spin–orbit coupling, a wide gap in r²SCAN of an oxide of Bi is typically within about 10% of the measured edge of absorption."]}, "run_times": {"this_property": ["r²SCAN+SOC single point with band energies (38 atoms, 24 k-points, with a search for the band edges over many further k-points): 70 s on 16 vCPUs (AMD EPYC)."]}}